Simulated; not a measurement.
{"formula": "SnNb2O6", "space_group": "C2/c", "property": "point defect", "of": {"defect": "O vacancy", "site": ["O", "8f", 0.0729, 0.0804, 0.5931]}, "method": {"name": "DD-RSH-CAM supercell at one k-point, with the atoms held where r²SCAN left them after a search in PBEsol, and corrected for its size", "program": "VASP 6.6.1, with our DFT code for the band gap and the permittivities, and pydefect 0.10.1 for the correction", "known_error": "Seven anion vacancies' levels were 0.2 eV from measured ones on average."}, "notes": ["VASP then ran DD-RSH-CAM on four of the defect's structures and on the perfect cell, with the atoms held. Those are the states that were stable in r²SCAN or might become so, and the hybrid hasn't tested any other charge. The valence-band top is the perfect cell's highest level, moved by r²SCAN's step from its k-point to the true top, and the gap of 2.8 eV is DD-RSH-CAM's by our DFT code. These values leave out spin–orbit coupling, which hardly changes the ground state's gap. DD-RSH-CAM's share of exact exchange falls from 100% at short range to 16% at long range, which is the inverse of the crystal's electronic permittivity, and is half way between at 0.4 Å. Where a band edge is made of d levels whose shell isn't full, DD-RSH-CAM's gap can be far too wide: by 1 to 3 eV in the monoxides from MnO to NiO (Liu et al., 2020, J. Phys.: Condens. Matter 32, 015502). In our tests it is 0.7 eV too wide in TiO₂, whose shell is empty, and in LiCoO₂, whose cobalt has no moment, it is 6.5 eV where HSE06 gives 4.2.", "The remaining notes are on the crystal's structure and ground state.", "The gap in r²SCAN is typically 20 to 30% too narrow, by our tests."], "caution": "Some of these results are doubtful; see the notes after them.", "structure": {"cell": {"a": 17.168, "b": 4.892, "c": 5.586, "beta": 91.4}, "sites": [["Sn", "4e", 0, 0.2273, 0.25], ["Nb", "8f", 0.1699, 0.2407, 0.6749], ["O", "8f", 0.0729, 0.0804, 0.5931], ["O", "8f", 0.1435, 0.4605, 0.9267], ["O", "8f", 0.2192, 0.0607, 0.3508]], "relaxed_in": "r²SCAN", "starting_structure": "a measured one from the Crystallography Open Database"}, "values": {"host_band_gap_eV": 2.83, "stable_charges": [2, 1, 0], "further_charges_may_be_stable": true, "transition_levels": [{"charges": "+2/+1", "above_valence_band_eV": 1.83, "below_conduction_band_eV": 1.0}, {"charges": "+1/0", "above_valence_band_eV": 2.22, "below_conduction_band_eV": 0.61}]}, "ground_state": {"method": "r²SCAN", "program": "our DFT code", "energy_above_hull_meV_per_atom": 0, "magnetic_order": "none"}, "notes_on_the_results": {"notes": ["Charges from +2 to 0 were calculated, in a supercell of 72 atoms whose images lie 10.4 Å apart. There, at one mean-value k-point, away from Γ, VASP relaxed nine defect structures with PBEsol, and then, with r²SCAN, the best at each charge that the defect held. A relaxation stops, often at its first step in the second functional, once it is predicted to gain under 4 meV more in the first or 8 meV in the second, and that gain is counted. One that runs out of steps may have up to 50 meV left. The size correction (after Kumagai and Oba) uses a static permittivity of 20 to over 200 by axis. Of three sites it is on the one that is lowest at a charge of +2, by 0.07 and 0.53 eV in PBEsol. Its other charges were started only there, and on another site its levels may differ.", "As the Fermi level rises through the gap, the defect's charge goes from +2 to +1, then 0. (+2/+1) lies 1.83 eV above the valence-band top and 1.00 eV below the conduction-band bottom. (+1/0) lies 2.22 eV above the valence-band top and 0.61 eV below the conduction-band bottom. No negative state was found to be stable in the gap.", "Counting from the valence-band top, the study from r²SCAN's energies, in HSE06's gap of 2.5 eV, has (+2/0) at 1.76 eV. That puts (+2/0) 0.74 eV below HSE06's conduction-band bottom.", "At a charge of +2, its nearest Nb (at first 1.89 Å away) moves about 0.4 Å outwards, and its nearest Sn (at first 2.16 Å away) moves about 0.5 Å outwards. At a charge of +1, with one unpaired electron and 81% of the atoms' spin on one Nb, its nearest Nb (at first 1.89 Å away) moves about 0.3 Å outwards, and its nearest Sn (at first 2.16 Å away) moves about 0.5 Å outwards. At a charge of 0, its nearest Nb (at first 1.89 Å away) moves about 0.1 Å outwards, and its nearest Sn (at first 2.16 Å away) moves about 0.45 Å inwards.", "At a charge of +2, DD-RSH-CAM leaves a force of 0.8 eV/Å, net of any in the perfect cell, on an atom, so that state might gain up to some tenths of an eV by relaxing.", "No run was made at a negative charge, since the search stops where PBEsol shows no level of the defect's own for more electrons, so such a state isn't ruled out."]}, "run_times": {"this_property": ["Our DFT code, r²SCAN DFPT permittivity and Born charges with their ground state (18 atoms, 72 k-points, 72-point k-mesh for the density and further k-points of its own for the field's response): 16 s on 16 vCPUs (AMD EPYC).", "Our DFT code, RPA@r²SCAN dielectric matrix at one q-point with its ground state (18 atoms, 6 k-points, 978 empty bands, 150 eV screening cutoff): 25 s on 16 vCPUs (AMD EPYC).", "Our DFT code, DD-RSH-CAM single point (18 atoms, 36 k-points): 41 s on 16 vCPUs (AMD EPYC).", "Our DFT code, DD-RSH-CAM's screened stand-in single point with band energies (18 atoms, 36 k-points, bands at 3 k-points): 88 s on 16 vCPUs (AMD EPYC).", "Our DFT code, r²SCAN single point (18 atoms, 36 k-points): 10 s on 4 vCPUs (Intel Xeon Platinum 8488C).", "Our DFT code, HSE06 single point with band energies (18 atoms, 36 k-points, bands at 3 k-points): 58 s on 16 vCPUs (AMD EPYC).", "Our DFT code, r²SCAN single point with band energies (18 atoms, 100 k-points, bands at 4 k-points): 18 s on 4 vCPUs (AMD EPYC 9R45).", "Our DFT code, r²SCAN DFPT Γ-point phonons, permittivity and Born charges with their ground state (18 atoms, 72 k-points, 72-point k-mesh for the density and further k-points of its own for the field's response): 53 s on 16 vCPUs (Intel Xeon).", "Our DFT code, r²SCAN DFPT Γ-point phonons with their ground state (18 atoms, 270 k-points): 3.0 min on 16 vCPUs (Intel Xeon).", "pydefect, finite-size charge corrections, 14 runs: 2 to 5 s each on 4 vCPUs (Intel Xeon), summing to 34 s.", "Its runs, timed or not, include those on the perfect crystal, and the semilocal search for the defect's structures."]}}